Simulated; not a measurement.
{"formula": "NaEuCu2F8", "space_group": "I422", "property": "lattice thermal conductivity", "of": {"temperature_K": 300}, "method": {"name": "the phonons' Boltzmann equation with three-phonon, four-phonon and isotope scattering but none by spins, and wave-like tunnelling between branches, on forces from r²SCAN", "program": "The DFT code, phono3py 4.13 and FourPhonon 1.3, with our own scripts for the force constants", "known_error": "In our test of r²SCAN near 300 K on 7 crystals with such strongly damped phonons, it was typically a factor of 1.4 from the measured value, and mostly too low. None of those was a metal or a magnet, or held hydrogen."}, "notes": ["The crystal is taken as perfectly ordered, and any mixing of its elements on one kind of site, as in a solid solution, would usually lower the conductivity, and greatly if their masses differ widely.", "The conductivity is a mean over directions, for the perfect lattice as it is at 0 K, whether or not that survives to this temperature.", "The force constants were fitted to the forces in 118 randomly displaced supercells, with Born charges found by perturbation theory with PBEsol+U, on the crystal as relaxed in that, with a U of 7 eV on Cu and 8.8 eV on Eu.", "The forces are those of the ferromagnetic state that was calculated, at 0 K. Heat that the spins carry is left out, and so is their scattering of phonons. That scattering would lower the lattice's part, above all where the spins are disordered. In our test at 300 K, MnF₂, MnO and MnTe, and NiO and Fe₂O₃ with a U, came out at 0.7 to 1.4 times their measured conductivities, but Cr₂O₃ at 3.4 times.", "The strongest bonds set the cubic forces' share, which says little of a loosely held atom.", "The carriers' medians are weighted by the heat that each mode carries, and that of the free path needn't be the product of the other two. These medians follow whichever modes still carry the heat, so more scattering can raise them.", "Branches are counted from the lowest at each wavevector.", "The phonons' mesh has 810 wavevectors, and a listed mode's share of the heat is that of all its equivalent wavevectors together. The modes nearest Γ also stand for the longer waves that the mesh misses, so their shares, and those of the lowest frequencies, depend on the mesh. The four-phonon rates are sampled at random, so the lifetime and share of a mode that is scattered mostly that way can be far off.", "Tunnelling between branches is in the conductivity, and is left out of the shares of the heat and of the medians.", "The heat capacity and the diffusivity too are the vibrations' alone.", "Wavevectors q are in the reciprocal axes of the conventional cell.", "The remaining notes are on the crystal's structure and ground state.", "r²SCAN puts Eu's filled 4f levels too high, which narrows the gap of a compound of divalent Eu or closes it, and its volume can be 5% too small. It also binds trivalent Eu too weakly, by about 0.6 eV for each Eu atom beyond its usual error, in our test against measurement.", "Beside the open 4f shell of trivalent Ce, Eu or Yb, the gap in r²SCAN usually opens at the 4f levels, and was 4 to 8 times too narrow in our tests on five oxides.", "r²SCAN can choose the wrong magnetic order, or give one to a crystal that really has none."], "caution": "Some of these results are doubtful; see the notes after them.", "structure": {"cell": {"a": 5.397, "c": 10.355}, "sites": [["Na", "2a", 0, 0, 0], ["Eu", "2b", 0, 0, 0.5], ["Cu", "4d", 0, 0.5, 0.25], ["F", "16k", 0.1728, 0.3157, 0.6236]], "relaxed_in": "r²SCAN", "starting_structure": "a calculated one from the Materials Project"}, "values": {"conductivity_W_per_m_K": 2.1, "conductivity_by_axis_W_per_m_K": {"a": 2.0, "b": 2.0, "c": 2.4}, "isotopically_pure_conductivity_W_per_m_K": 2.1, "conductivity_in_100_nm_grains_W_per_m_K": 1.8, "conductivity_by_axis_within_one_100_nm_grain_W_per_m_K": {"a": 1.7, "b": 1.7, "c": 1.9}, "frequency_below_which_heat_is_carried_in_100_nm_grains_cm-1": {"50%": 54, "90%": 184}, "percent_of_heat_by_the_lowest_three_branches_in_100_nm_grains": 73, "lattice_thermal_diffusivity_mm2_per_s": 0.75, "isochoric_heat_capacity_MJ_per_m3_K": 2.86, "heat_carriers": {"median_free_path_nm": 17, "median_speed_km_per_s": 2.3, "median_lifetime_ps": 6.5, "percent_of_heat_capacity_that_carries_half_the_heat": 0.68}, "frequency_below_which_heat_is_carried_cm-1": {"50%": 49, "90%": 144}, "percent_of_heat_by_frequency_cm-1": {"0 to 50": 52, "50 to 100": 31, "100 to 150": 8, "150 to 200": 2, "200 to 250": 2, "250 to 300": 2, "over 300": 3}, "percent_of_heat_by_branch": {"1": 20, "2": 40, "3": 19, "4": 3, "5": 2, "6": 1, "7 to 36": 16}, "modes_that_carry_the_most_heat": [{"branch": 2, "at": "q = (1/9, 0, 1/5)", "equivalent_wavevectors": 8, "frequency_cm-1": 26, "speed_km_per_s": 2.7, "lifetime_ps": 35, "percent_of_heat": 6.0}, {"branch": 3, "at": "q = (1/9, 0, 1/5)", "equivalent_wavevectors": 8, "frequency_cm-1": 44, "speed_km_per_s": 4.6, "lifetime_ps": 7.2, "percent_of_heat": 3.6}, {"branch": 1, "at": "q = (1/9, 0, 0)", "equivalent_wavevectors": 4, "frequency_cm-1": 17, "speed_km_per_s": 2.4, "lifetime_ps": 42, "percent_of_heat": 3.6}, {"branch": 3, "at": "q = (0, 0, 1/5)", "equivalent_wavevectors": 2, "frequency_cm-1": 36, "speed_km_per_s": 5.5, "lifetime_ps": 17, "percent_of_heat": 3.5}, {"branch": 2, "at": "q = (1/9, 1/9, 1/5)", "equivalent_wavevectors": 8, "frequency_cm-1": 31, "speed_km_per_s": 2.6, "lifetime_ps": 23, "percent_of_heat": 3.3}, {"branch": 3, "at": "q = (1/9, 0, 0)", "equivalent_wavevectors": 4, "frequency_cm-1": 30, "speed_km_per_s": 4.2, "lifetime_ps": 11, "percent_of_heat": 3.0}, {"branch": 2, "at": "q = (1/9, 0, 0)", "equivalent_wavevectors": 4, "frequency_cm-1": 18, "speed_km_per_s": 2.6, "lifetime_ps": 28, "percent_of_heat": 2.7}, {"branch": 2, "at": "q = (1/9, 1/9, 0)", "equivalent_wavevectors": 4, "frequency_cm-1": 24, "speed_km_per_s": 2.5, "lifetime_ps": 28, "percent_of_heat": 2.2}], "heat_capacity_weighted_anharmonic_linewidth_percent_of_frequency": 4.3, "cubic_forces_at_classical_thermal_displacements_percent_of_harmonic": 20, "four_phonon_percent_of_heat_carrying_phonons_scattering": 18, "tunnelling_percent_of_conductivity": 18}, "ground_state": {"method": "r²SCAN", "program": "dft", "energy_above_hull_meV_per_atom": 0, "magnetic_order": "ferromagnetic"}, "notes_on_the_results": {"notes": ["The conductivity would be 20% higher without four-phonon scattering, and unchanged in the relaxation-time approximation.", "Our own correction for the longest sound waves, which phono3py's mesh samples poorly, gives 11% of the conductivity.", "The grains' walls are taken to scatter every phonon. The conductivity in grains includes 0.38 W/(m K) of tunnelling, which was calculated again with the walls' scattering added to the modes' widths. The values by axis within one grain include tunnelling.", "Tunnelling isn't calculated again for the mean values without four-phonon scattering and with one isotope of each element, but is held at 0.38 W/(m K).", "By the fitted force constants, the lowest optical mode at Γ is 74 cm⁻¹, moving the atoms mostly along c, with 61% of its kinetic energy on F and 39% on Cu; and the lowest mode of the waves that double the cell, at the zone-boundary point q = (0, 0, 1), is 27 cm⁻¹, moving the atoms mostly perpendicular to c, with 64% of its kinetic energy on F and 27% on Eu. Under 40 cm⁻¹ the fit can be off by tens of cm⁻¹, and can hide a weak instability. A mode can be low because its atoms are heavy, so these shares needn't show which atom is held most loosely.", "At 300 K its phonons are strongly damped. Heat then also shifts their frequencies, which is left out, and can change the value by a third or more.", "A separate calculation of its harmonic spectrum, by frozen waves, found no imaginary mode at its own wavevectors.", "The remaining notes are on the crystal's structure and ground state.", "Its Eu has a moment of about 6 μB, which marks it as trivalent, or nearly so. The real trivalent ion has no moment in its ground state, since its orbital moment, which is left out here, cancels its spin. r²SCAN also puts its one empty majority-spin 4f level at or just above the Fermi level, which closes any real gap or makes it far too narrow."]}, "run_times": {"this_property": ["Drawing of randomly displaced supercells: 2 s on 4 vCPUs (Intel Xeon).", "r²SCAN single point, 122 runs (spin-polarised): from 12 s (36 atoms, 12 k-points) to 74 s (60 atoms, 12 k-points) on 16 vCPUs, summing to 65 min.", "PBEsol+U single point, 5 runs (12 atoms, spin-polarised): from 12 s (245 k-points) to 15 s (32 k-points, light settings) on 4 vCPUs, summing to 69 s.", "PBEsol+U search for the lowest filling of the orbitals, 2 runs (12 atoms, 16 k-points, spin-polarised, light settings): 11 to 98 s each on 4 vCPUs (Intel Xeon).", "PBEsol+U relaxation (12 atoms, 75 k-points, spin-polarised, 6 steps): 12 s on 4 vCPUs (AMD EPYC).", "PBEsol+U single point with band energies, 3 runs (12 atoms, 245 k-points, spin-polarised): from 44 s (bands at 24 k-points) to 90 s (bands at 63 k-points) on 4 vCPUs (Intel Xeon), summing to 3.0 min.", "PBEsol+U DFPT permittivity and Born charges with their ground state (12 atoms, 75 k-points, spin-polarised): 75 s on 16 vCPUs (AMD EPYC).", "phono3py and FourPhonon, phonon Boltzmann transport with three-phonon scattering and randomly sampled four-phonon processes, after a fit of force constants to given forces (12 atoms, 810 three-phonon q-points): 4.6 min on 16 vCPUs (AMD EPYC).", "Together these used 19 vCPU-hours."]}}